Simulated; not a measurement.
{"formula": "La6Zn2C", "space_group": "P2_1/c", "property": "electric field gradients and quadrupole couplings", "method": {"name": "r²SCAN", "program": "dft", "known_error": "In our tests on 74 crystals, none a known magnet or with a U, 83 quadrupole couplings lay typically 10% from the measured ones, but small ones can be far off, and in four salts with nearly degenerate d orbitals Fe's Mössbauer splittings were mostly 1.6 to 3 times too large."}, "notes": ["The gradients are for atoms at rest. Vzz is the tensor's principal value of largest size. A coupling is the size of eQVzz/h, for the isotope's tabulated quadrupole moment Q (Stone, IAEA, INDC(NDS)-0833, 2021). A site's number counts its element's sites in the structure's order.", "The gradients are those of the magnetic state, whose order, uneven filling of the orbitals or slight distortion can give a site a gradient or an asymmetry that the structure's symmetry forbids. Where it makes a site's atoms differ, the largest is given. An NQR line leaves out the hyperfine field of that order, which would split it."], "caution": "Some of these results are doubtful; see the notes after them.", "values": {"sites": {"La1": {"Vzz_1e21_V_per_m2": 13.3, "asymmetry": 0.96, "Vzz_axis": "at 82° to its shortest bond (to C)", "isotope": "139La", "quadrupole_coupling_size_MHz": 66.5, "highest_NQR_line_MHz": 12.8}, "La2": {"Vzz_1e21_V_per_m2": 10.3, "asymmetry": 0.98, "isotope": "139La", "quadrupole_coupling_size_MHz": 51.5, "highest_NQR_line_MHz": 9.88}, "La3": {"Vzz_1e21_V_per_m2": -10.7, "asymmetry": 0.41, "Vzz_axis": "at 16° to its shortest bond (to C)", "isotope": "139La", "quadrupole_coupling_size_MHz": 53.1, "highest_NQR_line_MHz": 11.2}, "Zn": {"Vzz_1e21_V_per_m2": 3.13, "asymmetry": 0.27, "isotope": "67Zn", "quadrupole_coupling_size_MHz": 9.23, "highest_NQR_line_MHz": 2.73}, "C": {"Vzz_1e21_V_per_m2": 0.15, "asymmetry": 0.79}}}, "structure": {"cell": {"a": 6.932, "b": 7.429, "c": 12.608, "beta": 123.69}, "sites": [["La", "4e", 0.1457, 0.2074, 0.4549], ["La", "4e", 0.2492, 0.6922, 0.4495], ["La", "4e", 0.3472, 0.0191, 0.2375], ["Zn", "4e", 0.201, 0.0735, 0.7477], ["C", "2a", 0, 0, 0]], "relaxed_in": "r²SCAN", "starting_structure": "a calculated one from the Alexandria database"}, "ground_state": {"method": "r²SCAN", "program": "dft", "energy_above_hull_meV_per_atom": 32, "magnetic_order": "ferromagnetic", "kind_of_order_is_decided_in_this_method": false}, "notes_on_the_results": {"notes": ["At Zn and C, a coarser mesh of k-points may change the gradient by up to a quarter, or by 0.04 × 10²¹ V/m² where it is small.", "Where the asymmetry is near 1, Vzz's sign and axis say little.", "The remaining notes are on the crystal's structure and ground state.", "DFT often gives a metal weak moments that the real one lacks, so this one's may not be real."]}, "run_times": {"this_property": ["r²SCAN single point with electric field gradients, 2 runs (18 atoms, spin-polarised): 2.5 min (168 k-points) and 4.8 min (350 k-points) on 16 vCPUs (AMD EPYC)."]}}